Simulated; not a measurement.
{"formula": "BiPS4", "space_group": "Ibca", "property": "an insulator's optical gap, which is its quasiparticle gap less the exciton's binding", "method": {"name": "G₀W₀ with the Wannier–Mott model, starting from the crystal as relaxed in r²SCAN+rVV10", "program": "dft", "as_run": ["Optical gap by G₀W₀, with the Wannier–Mott model in place of the Bethe–Salpeter equation, in the DFT code, from r²SCAN's states on its structure from r²SCAN+rVV10. Spin–orbit coupling, phonons and the ions' screening are left out."], "by_quantity": ["optical gap: G₀W₀ and the Wannier–Mott model, for the lowest exciton, which may be dark or indirect; with the binding by the Wannier–Mott model"], "in_general": "The lowest singlet exciton's binding energy is taken off G₀W₀'s gap from r²SCAN, which copper can make 1 eV too low. Spin–orbit coupling, phonons and the ions' screening are left out. The result missed 45 measured optical gaps above 3 eV by 0.4 eV on average, against HSE06's 0.8. It was 0.3 eV too high in d⁰ and f⁰ oxides under 5 eV, probably partly because our basis is incomplete, and averaged 0.3 too low above 5 eV. The DFT code calculates the quasiparticle levels and solves the equation. Our own scripts extrapolate both in k-points and basis, subtract the binding from the gap, and use the Wannier–Mott formula for an exciton that is too wide.", "caveats": ["No parameter was fitted to measurement, but r²SCAN is G₀W₀'s usual start here because it came nearest to measured gaps in tests, which may have included this crystal."]}, "notes": ["Optical gap by G₀W₀, with the Wannier–Mott model in place of the Bethe–Salpeter equation, in the DFT code, from r²SCAN's states on its structure from r²SCAN+rVV10. Spin–orbit coupling, phonons and the ions' screening are left out."], "caution": "Some of these results are doubtful; see the notes after them.", "structure": {"cell": {"a": 11.058, "b": 10.6, "c": 19.535}, "sites": [["Bi", "8e", 0, 0.25, 0.1059], ["Bi", "8e", 0, 0.25, 0.3624], ["P", "8c", 0.0366, 0, 0.25], ["P", "8d", 0.25, 0.2814, 0], ["S", "16f", 0.0707, 0.0046, 0.6646], ["S", "16f", 0.0958, 0.1108, 0.4964], ["S", "16f", 0.1409, 0.1584, 0.2578], ["S", "16f", 0.2404, 0.1738, 0.0864]], "relaxed_in": "r²SCAN+rVV10", "starting_structure": "a measured one from the Crystallography Open Database"}, "values": {"optical_gap_by_G₀W₀_and_the_Wannier–Mott_model_in_eV": "2.41 (with the binding by the Wannier–Mott model)", "energy_of_the_lowest_direct_exciton_by_G₀W₀_and_the_Wannier–Mott_model_in_eV": 2.41, "excess_of_the_least_direct_gap_over_the_band_gap_by_G₀W₀_before_the_exciton_in_eV": 0, "binding_energy_of_the_exciton_that_the_optical_gap_counts_in_eV": "0.09 (by the Wannier–Mott model)", "band_gap_by_G₀W₀_before_the_exciton_in_eV": 2.5, "is_found_to_have_a_dark_or_weak_lowest_exciton_with_no_bright_line_within_0.4_eV_(counted_as_no_if_its_brightness_isn't_calculated)": false}, "notes_on_the_results": {"notes": ["Band gap by G₀W₀: 2.50 eV, direct, at the zone-boundary point k = (0, 0, 1). Here k is in the reciprocal axes of the conventional cell.", "The exciton is too wide for the equation's k-meshes, so its binding there isn't settled. The Wannier–Mott model stands in, with r²SCAN's masses and an electronic permittivity of 7.50 by perturbation theory. It gives a binding energy of 0.09 eV. The exciton's brightness isn't calculated.", "Optical gap: 2.41 eV, with a numerical error of about 0.07 eV.", "Spin–orbit coupling narrows r²SCAN's gap by 0.39 eV, which isn't included."], "on_the_method": {"caveats": ["The exciton is too wide for the equation's k-meshes, so its binding there isn't settled. The Wannier–Mott model stands in, with r²SCAN's masses and an electronic permittivity of 7.50 by perturbation theory. It gives a binding energy of 0.09 eV."], "uncertainty_of_the_calculation": {"optical gap": "0.07 eV"}}}, "run_times": {"this_calculation": ["G₀W₀@r²SCAN quasiparticle energies with their ground state, 4 runs (48 atoms): from 77 s (4 k-points, 2,776 bands, 100 eV screening cutoff) to 8.6 min (1 k-point, 11,107 bands, 260 eV screening cutoff) on 60 vCPUs (AMD EPYC), summing to 16 min.", "G₀W₀@r²SCAN quasiparticle energies with their ground state, 2 runs (48 atoms, 1 k-point): 27 s (2,776 bands, 100 eV screening cutoff) and 45 s (3,005 bands, 105 eV screening cutoff) on 16 vCPUs (AMD EPYC).", "r²SCAN single point (48 atoms, 12 k-points): 49 s on 4 vCPUs (AMD EPYC).", "r²SCAN single point (48 atoms, 32 k-points): 18 s on 16 vCPUs (AMD EPYC).", "r²SCAN single point with band energies, 7 runs (48 atoms): from 8 s (12 k-points, bands at 2 k-points) to 57 s (32 k-points, bands at 53 k-points) on 16 vCPUs (AMD EPYC), summing to 2.9 min.", "r²SCAN DFPT permittivity and Born charges with their ground state (48 atoms, 3×3×3 k-mesh, 6×6×6 k-mesh for the field's response in a reduced basis): 11 min on 32 vCPUs (AMD EPYC).", "BSE@r²SCAN singlet and triplet excitons with their ground state and RPA screening, 3 runs (48 atoms, 30 valence and 10 conduction bands, 919 empty bands in the screening, 50 eV screening cutoff): from 4.9 min (2×2×2 k-mesh) to 23 min (16 k-points) on 16 vCPUs (AMD EPYC), summing to 33 min.", "r²SCAN+SOC single point with band energies (48 atoms, 12 k-points, with a search for the band edges over many further k-points): 1.9 min on 16 vCPUs (Intel Xeon).", "Together these used 32 vCPU-hours."]}}